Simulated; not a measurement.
{"material": "amorphous In₅₆Sn₃₇Ge₇ oxide", "nominal_atomic_percent": {"Ge": 2.57, "In": 20.59, "O": 63.24, "Sn": 13.6}, "how_its_cells_were_made": "The learned potential PET-MAD-S 1.6 cooled 6 melts of about 99 atoms (starting temperature 3600 to 3800 K) at 79 to 84 K/ps, with its pressure corrected to DFT's, to 45% of their starting temperature, and then to 300 K in a few ps. VASP, in r²SCAN+rVV10 without spin, then relaxed each glass's atoms and volume at 0 K. Springs kept the hot anions from pairing. So fast a quench leaves more disorder than a real glass has, and the composition may really crystallise or unmix.", "cells": 6, "density": {"method": "The volume that VASP's r²SCAN+rVV10 gave after the learned potential's quench.", "known_error": "It was 4% from the measured density (root mean square) in 45 oxide glasses and dense films.", "g_per_cm3": 6.65}, "thermal_conductivity": {"method": "Calculated by the harmonic theory of Allen and Feldman, in r²SCAN+rVV10 without spin, by our plane-wave PAW DFT code. That relaxed each cell's atoms again at its volume, to 0.003 eV/Å, and found its force constants by perturbation theory, at 500 eV and Γ. They were interpolated to 4×4×4 wavevectors, with the long-ranged forces of the Born charges. A mode's diffusivity sums its couplings to the others by the heat flux, and we gave that sum's delta function a Gaussian's standard deviation of 1 to 1.1 meV, which is four spacings of the lower half of the modes. The modes have Bose–Einstein statistics, and the structure is frozen at every temperature. Anharmonicity, the long free paths of sound waves, any electrons' heat and a film's interfaces are left out.", "known_error": "It usually reads low, and it failed its check on films. For about 55 bulk oxide glasses at room temperature, it gave a median 0.8 of the measured value, and 0.65 to 1.1 for eight in ten. About a quarter of those were measured as diffusivities, which we multiplied by our own heat capacities. For 19 oxide and nitride films the median was 0.8 too, but that range was 0.5 to 1.6, and it predicted the changes between one laboratory's films no better than assuming none. In–Zn and In–Ga–Zn oxides read 0.45 to 0.75, and no oxide of Hf or Zr could be checked. Other temperatures are nearly unchecked, and the cold values can be much lower still, as Si₃N₄'s was at 100 K.", "numerical_tests": "In tests on three to fourteen oxide cells each, other k-points, a higher cutoff or HSE06 moved the value at 300 K by under 2%. Twice the atoms moved Al₂O₃'s by 2%, and SiO₂'s by −1 ± 8%. VASP's force constants, with our own sum, agreed within 3% in two cells.", "cautions": ["Some of these results are doubtful; see the notes after them."], "at_300_k_w_per_m_k": 0.786, "its_standard_error_over_the_cells": 0.01, "by_cell_at_300_k_w_per_m_k": {"1": 0.762, "2": 0.796, "3": 0.853, "4": 0.754, "5": 0.777, "6": 0.771}, "thermal_diffusivity_at_300_k_mm2_per_s": 0.318, "by_temperature_w_per_m_k": {"100 K": 0.435, "150 K": 0.575, "200 K": 0.672, "250 K": 0.739, "300 K": 0.786, "400 K": 0.843, "500 K": 0.874, "600 K": 0.892}, "notes_on_the_results": {"cautions": ["In cell 5, the Bragg reflections are near or over our limit for a glass, so there may be some crystalline order."]}}, "minimum_thermal_conductivity": {"method": "Cahill and Pohl's formula, for comparison, with the speeds of sound from Voigt's averages of VASP's r²SCAN+rVV10 elastic constants. For those a learned potential proposed how the ions follow a strain.", "known_error": "For about 75 oxides and nitrides, the value at 300 K was a median 1.0 times the measured one, and 0.7 to 1.6 for eight in ten. Such cells' Young's moduli average about a fifth under the measured ones, so the speeds are probably a tenth low.", "longitudinal_and_transverse_speeds_km_per_s": [4.95, 2.51], "at_300_k_w_per_m_k": 0.9, "at_high_temperature_w_per_m_k": 1.0}, "thermodynamics": {"method": "Our harmonic sums over the same r²SCAN+rVV10 modes of our DFT code, at constant volume.", "known_error": "They weren't checked against measurements. They leave out anharmonicity, expansion, the glass transition and the configurational entropy.", "heat_capacity_j_per_g_k": {"100 K": 0.162, "150 K": 0.238, "200 K": 0.296, "250 K": 0.34, "300 K": 0.371, "400 K": 0.411, "500 K": 0.433, "600 K": 0.447}, "vibrational_entropy_at_300_k_j_per_k_and_mole_of_atoms": 21.0, "zero_point_energy_mev_per_atom": 65.1}, "vibrations": {"method": "Our sums over the same harmonic r²SCAN+rVV10 modes and Allen–Feldman diffusivities of our DFT code, with the cells pooled. A participation ratio is 1 where all atoms share a mode's energy equally.", "known_error": "They weren't checked against measurements. In four cells of various glasses, VASP's wavenumbers agreed within about 5 cm⁻¹ (root mean square). So small a cell describes the lowest band poorly, and overstates a localised mode's participation ratio.", "columns": ["per cent of the modes", "their mean diffusivity in mm²/s", "per cent of the conductivity at 300 K", "their mean participation ratio at Γ", "per cent of the infrared intensity at Γ, by the Born charges of every cell"], "by_wavenumber_per_cm": {"0 to 50": [1.7, 0.859, 6.1, 0.18, 0.2], "50 to 100": [8.7, 0.488, 17.0, 0.26, 1.1], "100 to 150": [11.0, 0.424, 18.4, 0.31, 2.0], "150 to 200": [9.8, 0.375, 14.1, 0.37, 4.1], "200 to 250": [8.9, 0.288, 9.5, 0.39, 6.5], "250 to 300": [7.5, 0.222, 5.9, 0.36, 8.4], "300 to 350": [6.6, 0.214, 4.7, 0.32, 9.1], "350 to 400": [6.1, 0.227, 4.3, 0.28, 11.6], "400 to 450": [6.2, 0.252, 4.6, 0.26, 14.3], "450 to 500": [6.5, 0.267, 4.7, 0.27, 11.5], "500 to 550": [6.1, 0.252, 3.8, 0.26, 8.8], "550 to 600": [5.7, 0.232, 3.0, 0.22, 7.7], "600 to 650": [4.7, 0.201, 1.9, 0.19, 4.7], "650 to 700": [4.2, 0.147, 1.1, 0.15, 4.1], "700 to 750": [3.6, 0.087, 0.5, 0.1, 3.2], "750 to 800": [2.0, 0.062, 0.2, 0.05, 2.2], "800 to 850": [0.5, 0.024, 0.0, 0.04, 0.3], "850 to 900": [0.1, 0.003, 0.0, 0.02, 0.1], "900 to 950": [0.1, 0.007, 0.0, 0.01, 0.1], "950 to 1000": [0.1, 0.008, 0.0, 0.01, 0.1]}}, "dielectric_response": {"method": "Perturbation theory in r²SCAN+rVV10 by our DFT code, on a shifted 2×2×2 mesh, with the ions' part from the harmonic modes at Γ. One soft mode can dominate that part in a cell, so these are medians over every cell.", "known_error": "These weren't themselves checked against measurements. In 356 oxide cells both constants were a median 2% above those of a method in VASP, whose static constant erred by about 25% against measured oxides. That one was 1.6 to 1.8 times too high for five of nine films with much La or Zr, and only 0.4 to 0.6 of the four highest measured constants, those of Nb₂O₅, SrTa₂O₆, LaLuO₃ and a bismuth borate.", "electronic_dielectric_constant": 4.34, "static_dielectric_constant": 14.8, "mean_born_charges_e": {"Ge": 3.68, "In": 3.33, "O": -2.1, "Sn": 4.03}}, "run_times": ["r²SCAN+rVV10 relaxation, perturbation theory with a field and Allen–Feldman sums in our DFT code, 6 runs (98 to 103 atoms): 599 to 742 s each on 16 vCPUs (AMD EPYC)."]}